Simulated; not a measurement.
{"formula": "Na4MgSi2Se6", "space_group": "C2", "property": "spin–orbit splittings at the band edges", "method": {"name": "r²SCAN with spin–orbit coupling", "program": "dft", "known_error": "In our tests on 11 semiconductors with no atom heavier than tellurium, r²SCAN's split-off energies were typically 5% under the measured ones (in Carrier and Wei, arXiv:cond-mat/0403409), while its gaps are usually too narrow, and its spin splittings have had only one test against measurement (Sakano et al., arXiv:1205.3005)."}, "notes": ["The bands, and so the gap, were made self-consistent with spin–orbit coupling, with no atom moved.", "Coordinates of k are in the reciprocal axes of the conventional cell.", "The remaining notes are on the crystal's structure and ground state.", "The gap in r²SCAN is typically 20 to 30% too narrow, by our tests."], "values": {"r²SCAN_gap_without_the_coupling_eV": 3.3, "r²SCAN_gap_with_the_coupling_eV": 3.25, "valence_top_at": "near k = (0.33, 0, 0.1)", "conduction_bottom_at": "zone-boundary point k = (0, 0, 0.5)", "valence_spin_splitting_meV": 54, "conduction_spin_splitting_meV": 0, "conduction_spin_splitting_coefficient_α_eV_Å": "under 0.05"}, "measured": ["Measured: band gap 2.85 eV (UV-vis-NIR diffuse reflectance).", "Measured: band gap 2.85 eV (monoclinic)."], "structure": {"cell": {"a": 7.655, "b": 11.856, "c": 7.052, "beta": 106.79}, "sites": [["Na", "2a", 0, 0, 0], ["Na", "2a", 0, 0.3125, 0], ["Na", "2a", 0, 0.6369, 0], ["Na", "2b", 0, 0.4664, 0.5], ["Mg", "2b", 0, 0.8257, 0.5], ["Si", "4c", 0.1584, 0.1507, 0.5543], ["Se", "4c", 0.2298, 0.9856, 0.7305], ["Se", "4c", 0.2313, 0.8041, 0.2553], ["Se", "4c", 0.2355, 0.6598, 0.7153]], "relaxed_in": "r²SCAN", "starting_structure": "a calculated one from the Materials Project"}, "ground_state": {"method": "r²SCAN", "program": "dft", "energy_above_hull_meV_per_atom": 0, "magnetic_order": "none"}, "notes_on_the_results": {"notes": ["Without the coupling, neither edge is a threefold level that lies clear of the other bands, so no split-off energy is given.", "Spins at the valence edge: the band's two branches lie 54 meV apart, with their spins roughly along [1 0 3]. The edge is a valley away from the k-points at which time reversal makes them meet, so it has no linear coefficient. Of such points the band comes nearest to the edge at the zone-boundary point k = (0.5, 0.5, 0), 87 meV lower, near which its branches part by 2αk, with α of 0.17 eV Å roughly along [1 −3 −3], 0.05 roughly along [1 1 −3], and next to nothing at right angles to both.", "Spins at the conduction edge: the band's two branches lie within 1 meV of each other. Near the zone-boundary point k = (0, 0, 0.5) they have no splitting that is linear in k, or one with a coefficient under 0.05 eV Å. The fit gives about 0.035, which is too small to be resolved here."]}, "run_times": {"this_property": ["r²SCAN+SOC single point with band energies (13 atoms, 30 k-points, with a search for the band edges over many further k-points): 62 s on 16 vCPUs (AMD EPYC)."]}}